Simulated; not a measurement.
{"formula": "Ce3AlC", "space_group": "Pm-3m", "property": "surface energy and work function", "of": {"face": "(1 0 0)", "terminations": ["CeAl, with Ce2C at 2.49 Å beneath it as cut", "Ce2C, with CeAl at 2.49 Å beneath it as cut"]}, "method": {"name": "r²SCAN on a slab", "program": "dft"}, "notes": ["The cut breaks 16.1 Ce–Al (3.53 Å), 16.1 Ce–Ce (3.53 Å) and 4.0 Ce–C (2.49 Å) bonds per nm², for the two new faces together.", "The slab's two sides differ, so its energy and stress are their means, and any pair of numbers is in the order of the terminations.", "The slab is bare and stoichiometric. A learned potential (PET-OMat) chose its cut and starting positions, from which r²SCAN relaxed it, with its middle held.", "The remaining notes are on the crystal's structure and ground state.", "r²SCAN leaves the 4f electron of trivalent Ce at the Fermi level, which can make an insulator a metal. A partly filled 4f shell has several states in r²SCAN, and a calculation can end in one that is up to 0.1 eV per atom above the lowest.", "r²SCAN can give a metal moments that are too large, or that the real one lacks, and can choose the wrong order."], "caution": "Some of these results are doubtful; see the notes after them.", "values": {"mean_surface_energy_J_per_m2": null, "work_function_eV": null}, "structure": {"cell": {"a": 4.986}, "sites": [["Ce", "3c", 0, 0.5, 0.5], ["Al", "1a", 0, 0, 0], ["C", "1b", 0.5, 0.5, 0.5]], "relaxed_in": "r²SCAN", "starting_structure": "a calculated one from the Materials Project", "slab": {"atoms": 15, "thickness_A": 15.0, "surface_cell": {"a": 4.99, "b": 4.99, "gamma": 90.0}}}, "ground_state": {"method": "r²SCAN", "program": "dft", "energy_above_hull_meV_per_atom": 0, "magnetic_order": "ferromagnetic"}, "notes_on_the_results": {"notes": ["Those differ slightly, which adds to the error of any difference between the runs, and can by itself fail a check.", "The slab, or the cell that it's set against, may not have kept the crystal's state of spins and orbitals. So its figures are unreliable, and none is given as a value."], "on_the_method": {"known_error": "None applies, since it gives no value."}}, "run_times": {"this_property": ["The learned potential PET-OMat, first guess at the structure, which DFT may not use (5 atoms): 11 s on 4 vCPUs (AMD EPYC).", "The learned potential PET-OMat, screening and relaxations of candidate slabs, 3 runs (at most 96 atoms): from 43 s (1 face) to 2.5 min (7 faces) on 16 vCPUs (AMD EPYC), summing to 4.0 min.", "r²SCAN relaxation in a fixed cell, 3 runs (15 atoms, spin-polarised, cell with vacuum): from 6.6 min (64 k-points, 5 steps) to 52 min (48 k-points, 7 steps) on 16 vCPUs (AMD EPYC), summing to 79 min.", "r²SCAN single point, 3 runs (15 atoms, spin-polarised, cell with vacuum): from 3.9 min (121 k-points) to 41 min (88 k-points) on 16 vCPUs, summing to 81 min.", "r²SCAN single point, 3 runs (5 atoms, spin-polarised): from 37 s (1,573 k-points) to 1.7 min (1,472 k-points) on 4 vCPUs (AMD EPYC), summing to 3.8 min.", "r²SCAN single point, 3 runs (spin-polarised): from 70 s (20 atoms, 64 k-points, cell with vacuum) to 4.9 min (40 atoms, 40 k-points, cell with vacuum) on 16 vCPUs (AMD EPYC), summing to 7.7 min.", "r²SCAN relaxation in a fixed cell, with its SCF unconverged, 2 runs (15 atoms, 48 k-points, spin-polarised, cell with vacuum): 7.6 to 8.7 min each on 16 vCPUs (AMD EPYC).", "r²SCAN single point, with its SCF unconverged (15 atoms, 88 k-points, spin-polarised, cell with vacuum): 20 min on 16 vCPUs (AMD EPYC).", "r²SCAN relaxation in a fixed cell, 2 runs (spin-polarised, cell with vacuum): 71 s (20 atoms, 36 k-points, 5 steps) and 6.1 min (40 atoms, 18 k-points, 10 steps) on 16 vCPUs (AMD EPYC).", "Together these used 58 vCPU-hours.", "These runs were for 5 cuts of its faces together."]}}